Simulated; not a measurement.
{"series": "The size of W on a site of Ti in metals", "what_changes": "the host", "about": "These values are gathered from the members' own records, and the series may have further members that aren't given here. A pair of members is compared in the methods that have both. The methods disagree on it if two put it in opposite orders, each by more than any stated margin, and it's otherwise too close to tell if one is within that margin. Signs are counted likewise. A percentage is null where the mean size is within the margin. Agreement between methods doesn't show that they're right.", "quantities": [{"quantity": "the relaxation volume, in Å³", "methods_and_checks": ["Plane-wave PAW DFT, from supercells' stresses, with each method on its own lattice. On about 4×4×4 k-points the main method (PBEsol, or RPBE in Fe, Co and Ni) missed 63 measured volumes of solutes and vacancies in elemental metals by just over 25% of their mean size on average, with every clear sign right, which narrowly fails a mark that was set beforehand. It was worst in iron and for both vacancies that were checked, whose contractions came out about twice the measured ones. No compound was checked. The series' departures from straight lines depend on the k-mesh, and are unsure."], "members": [{"member": "C54 TiSi2", "PBEsol": -2.7, "r²SCAN": -3.1, "RPBE": -3.2}, {"member": "rock-salt TiC", "PBEsol": 0.1, "r²SCAN": -0.3, "RPBE": -0.3}, {"member": "rock-salt TiN", "PBEsol": 1.2, "r²SCAN": 1.1, "RPBE": 1.1}], "agreement": {"margin": 0.7, "all methods": {"on_each_member's_sign": {"agree": 2, "disagree": 0, "too_close_to_tell": 1}, "on_each_pair's_order": {"agree": 3, "disagree": 0}}, "r²SCAN against PBEsol": {"on_each_member's_sign": {"agree": 2, "disagree": 0, "too_close_to_tell": 1}, "on_each_pair's_order": {"agree": 3, "disagree": 0}, "mean_difference": -0.3, "mean_absolute_difference_as_percent_of_the_mean_size": 22.5, "mean_absolute_difference_in_changes_between_members_as_percent_of_their_mean_size": 7.7}, "RPBE against PBEsol": {"on_each_member's_sign": {"agree": 2, "disagree": 0, "too_close_to_tell": 1}, "on_each_pair's_order": {"agree": 3, "disagree": 0}, "mean_difference": -0.333, "mean_absolute_difference_as_percent_of_the_mean_size": 25.0, "mean_absolute_difference_in_changes_between_members_as_percent_of_their_mean_size": 10.3}}}]}